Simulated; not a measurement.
{"formula": "Ta6WRu5", "space_group": "Immm", "property": "orbital make-up of the electronic states", "method": {"name": "r²SCAN, with Löwdin's projections of the states", "program": "our DFT code", "known_error": "In our tests on 61 crystals, our DFT code and VASP agreed within 0.05 eV on a centre and 1 point on a share nine times in ten, but another choice of orbitals often changes a share by 10 to 60% of itself, and typically moves a centre by 0.1 eV, or by 0.3 for an early metal's d and 0.7 for a metal's p."}, "notes": ["Our DFT code projects the states on free atoms' orbitals, made orthogonal by Löwdin's method, and our own script averages over energy, so counts and shares are approximate.", "A shell's centre is the mean energy of the middle 80% of its filled states, over all its element's atoms, and its marks are the means around their 10% and 90% points. Its count includes its share of the bonds, so a formally empty shell has one too.", "Energies are from the Fermi level, and states are counted down to −12 eV, or −17 for Ta 5d and W 5d. A shell may have gaps between its marks, so its centre is a mean and needn't be a level. Weight in a distant band can pull a mark far out, and the centre too.", "Densities of states are of both spins, and are converged to about 5%, except beside narrow peaks and in dips. Those at the Fermi level are averaged over about 0.1 eV, so beside a steep edge they take in its tail.", "The rest of the states lies in shells that aren't named, such as most elements' outer s, or in no orbital, as between the atoms. Most metals' empty p shells aren't projected on, so their neighbours' counts and shares take in part of that weight.", "These states are calculated without spin–orbit coupling, which would split Ta 5d and W 5d."], "values": {"filled_shells": {"Ta 5d": {"electrons_per_atom": 3.8, "centre_eV": -3.56, "lower_mark_eV": -5.6, "upper_mark_eV": -1.1}, "W 5d": {"electrons_per_atom": 5.2, "centre_eV": -2.97, "lower_mark_eV": -5.3, "upper_mark_eV": -1.4}, "Ru 4d": {"electrons_per_atom": 7.3, "centre_eV": -3.63, "lower_mark_eV": -5.5, "upper_mark_eV": -1.7}}, "states_at_the_fermi_level_per_eV_per_atom": 0.81, "mean_states_per_eV_per_atom_in_ranges_from_the_fermi_level": {"−1.5 to 0 eV": 0.38, "−0.3 to 0 eV": 0.64, "0 to 0.3 eV": 1.05, "0 to 1.5 eV": 1.29}, "shares_at_the_fermi_level_percent": {"Ta 5d": 50, "Ru 4d": 39, "W 5d": 2, "the rest": 9}, "states_at_the_fermi_level_per_eV_per_atom_of_its_element": {"Ta 5d": 0.82, "W 5d": 0.2, "Ru 4d": 0.76}}, "structure": {"cell": {"a": 4.416, "b": 6.49, "c": 13.293}, "sites": [["Ta", "4g", 0, 0.2458, 0], ["Ta", "8l", 0, 0.2529, 0.3341], ["W", "2b", 0, 0.5, 0.5], ["Ru", "2c", 0.5, 0.5, 0], ["Ru", "4i", 0, 0, 0.1744], ["Ru", "4j", 0.5, 0, 0.3373]], "relaxed_in": "r²SCAN", "starting_structure": "a calculated one from the Alexandria database"}, "ground_state": {"method": "r²SCAN", "program": "our DFT code", "energy_above_hull_meV_per_atom": 48, "magnetic_order": "none"}, "notes_on_the_results": {"notes": ["Within 1.5 eV of the Fermi level the density of states, per eV and atom and averaged over about 0.1 eV, is highest (1.44) at +0.75 eV. Within 1.5 eV of the Fermi level it is lowest (0.20) at −0.85 eV."]}, "run_times": {"this_property": ["Our DFT code, r²SCAN single point with density of states (12 atoms, 9×9×9 k-mesh, 16×16×16 k-mesh for the density of states): 48 s on 16 vCPUs (AMD EPYC)."]}}